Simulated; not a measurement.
{"material": "amorphous SiO₂/largely crystalline HfO₂ with an oxide layer of 50% In and 50% U", "family": "dipole layers between amorphous silica and largely crystalline hafnia", "design": {"dopant": "U", "codopant": "In", "share": 50}, "added_cations_1e14_per_cm2": {"In": 3.63, "U": 3.63}, "method": "Learned potentials made this structure. NEP89 quenched the two films, and PET-MAD relaxed them, and then, with every mass set to 25 u, melted the middle of the stack at 5000 K, held it at 3200 K for 4.5 ps, cooled it to 1400 K in 9 ps and then to 100 K, and relaxed it. r²SCAN at 500 eV (PAW, Γ point, dipole correction) then relaxed it for up to 12 steps, towards 0.12 eV/Å. Atoms tagged 0 stayed where the potentials put them, and those tagged 2 moved as one body. The undoped stacks' and crystalline oxides' values were calculated beforehand in the DFT code, with the same PAW files. A threshold shift is the vacuum step of a blank, which is the same stack with a layer of HfO₂, less this stack's.", "check_against_measurements": "This method missed its check: for six elements, differences between mean shifts were 0.32 V off, where 0.25 was allowed and predicting no change gives 0.44. That supports a large change's direction, and not its size. The other quantities are unchecked. No measured shift was compared for In. No measured shift was compared for U.", "limits": "There is no silicon channel, gate metal or fixed charge, and the layer was put at the interface by hand. The potentials have no explicit long-range electrostatics. PET-MAD's energies favour large dipoles more than r²SCAN's do, so it probably exaggerates differences between layers. The slab's free faces can set its gap. The melt's height is fixed by an assumed volume for each oxide, which the added thickness mostly repeats.", "note": "This is one small glass. Its step scatters from glass to glass by 0.6 to 1.2 V, depending on the layer, so only the mean of many is a prediction. A state's shares are as the DFT code divides it among the atoms, and another division would give other shares.", "zero_of_the_shifts": "The blank only adds HfO₂ to HfO₂, which should shift nothing, yet its vacuum step lies 0.26 ± 0.05 V from that of the stack with no layer, for an unknown cause. So the zero of these shifts is unsure by about that much, and those from the blank were mostly more negative than the measured ones. This layer's mean shift is negative from the blank and positive from the stack with no layer, so the calculation doesn't show which way it moves a threshold.", "threshold_shift_of_all_cells_V": {"mean": -0.14, "standard_error": 0.062, "cells": 125, "mean_from_the_stack_with_no_layer": 0.115}, "r2SCAN": {"vacuum_step_hafnia_less_silica_eV": -1.787, "slab_gap_eV": 1.291, "highest_filled_state_shares": {"O": 0.96, "Si": 0.0, "Hf": 0.03, "U": 0.0, "In": 0.01}, "lowest_empty_state_shares": {"O": 0.09, "Si": 0.0, "Hf": 0.0, "U": 0.9, "In": 0.0}, "threshold_shift_V": 0.195, "largest_force_left_eV_per_angstrom": 0.106, "dopants": {"In": {"effective_coordination_number": 4.51, "oxygen_bond_angstrom": 2.097, "share_of_its_oxygens_on_Si": 0.26, "share_of_its_oxygens_on_Hf": 0.53}, "U": {"effective_coordination_number": 3.82, "oxygen_bond_angstrom": 1.959, "share_of_its_oxygens_on_Si": 0.25, "share_of_its_oxygens_on_Hf": 0.31}}, "Si_O_Si_bridges": 40, "oxygens_on_one_Si": 16, "O_O_bonds": 0}, "structure_from_the_learned_potentials": {"cell_angstrom": [10.5, 10.5, 30.0], "elements": "O O O Si O Si O Si O O O Si Si O Si O Si O O Si O O O Si Si O O O Si Si O Si O Si O Si O Si O Si O O Si O Si O O O O Si O O O O O O O O O O Si O Si O Si O O O O O Si O O O O O Hf O Hf Hf Hf Hf O O O O Hf O O Hf O O Hf O O Hf O O Hf O O O Hf O O O O Hf O Hf Hf O O O Hf O Hf O Hf O Hf O O Hf O O O O O O O O O O Hf Hf O Hf O Hf O O Hf O O U O U O O O U O O O U In O O In O O O O In In O O O O", "tags": "00010110010111000001011011011100011010101001101101001010110000110101000111112111221121212222221222112111212122122211121211122221211211212212211211111111111111111111111111", "positions_angstrom": [[5.747, 2.725, 7.716], [1.735, 3.892, 5.748], [0.318, 4.396, 7.894], [6.3, 2.984, 9.226], [6.294, 5.914, 7.576], [3.806, 4.528, 10.536], [2.473, 4.45, 9.607], [0.259, 4.372, 6.267], [9.318, 0.576, 5.486], [7.354, 8.453, 14.734], [5.131, 6.697, 5.48], [1.865, 6.132, 13.794], [0.925, 4.878, 9.315], [8.802, 2.911, 12.106], [8.843, 1.992, 6.146], [10.344, 5.91, 5.863], [7.461, 5.685, 8.678], [9.013, 8.357, 6.126], [1.593, 8.544, 7.85], [8.513, 9.512, 14.125], [6.5, 4.325, 5.525], [5.373, 8.583, 10.01], [3.314, 6.588, 14.395], [5.953, 2.95, 6.127], [1.349, 8.049, 9.358], [2.833, 8.384, 9.974], [3.918, 0.04, 8.713], [10.408, 4.166, 10.368], [9.954, 5.793, 15.527], [4.084, 8.915, 9.082], [9.634, 3.344, 5.656], [9.035, 6.769, 6.328], [1.346, 0.962, 8.518], [2.151, 3.259, 12.882], [3.048, 6.181, 17.05], [6.416, 5.857, 5.947], [0.253, 8.859, 10.17], [2.049, 9.017, 6.367], [6.783, 1.679, 10.029], [10.226, 0.905, 8.549], [7.025, 6.485, 10.002], [4.352, 7.884, 7.819], [3.193, 3.701, 6.476], [0.941, 6.483, 9.364], [5.676, 7.107, 10.664], [0.735, 9.336, 5.51], [0.603, 6.714, 19.109], [4.429, 6.04, 10.617], [9.304, 1.963, 7.715], [0.546, 9.837, 16.175], [8.743, 6.346, 7.9], [9.842, 10.011, 7.822], [0.078, 4.998, 16.779], [4.4, 3.028, 5.562], [9.146, 8.724, 12.893], [3.531, 5.275, 6.957], [5.026, 3.635, 9.99], [3.347, 3.863, 11.955], [7.236, 1.981, 5.811], [2.794, 10.474, 6.475], [9.833, 9.723, 6.222], [7.792, 6.409, 5.372], [10.115, 2.741, 11.118], [1.863, 9.165, 15.391], [3.943, 6.858, 6.583], [9.924, 1.448, 10.105], [7.516, 4.09, 8.995], [0.615, 6.638, 14.787], [2.828, 7.73, 5.769], [3.059, 2.506, 7.598], [2.815, 0.906, 7.827], [7.833, 0.408, 13.601], [0.493, 4.123, 19.3], [3.816, 0.663, 15.881], [8.466, 7.389, 18.554], [0.961, 2.542, 12.036], [0.522, 5.688, 24.197], [5.403, 7.276, 16.171], [4.208, 8.71, 19.734], [0.397, 8.937, 19.675], [2.273, 8.352, 23.092], [7.521, 5.689, 24.197], [2.223, 8.781, 20.564], [1.892, 9.922, 12.604], [7.523, 6.941, 22.614], [6.15, 8.204, 18.767], [9.271, 8.352, 23.095], [5.718, 8.346, 21.085], [7.52, 4.217, 22.809], [5.768, 3.101, 23.099], [0.521, 9.467, 22.81], [9.27, 4.541, 24.624], [7.523, 0.436, 24.203], [7.519, 1.69, 22.622], [3.854, 4.196, 19.206], [0.522, 0.435, 24.204], [5.776, 9.789, 24.625], [2.271, 4.538, 24.627], [4.321, 5.365, 20.813], [2.312, 5.372, 20.919], [7.524, 9.47, 22.806], [8.15, 3.985, 18.574], [7.566, 4.004, 20.404], [4.673, 2.25, 17.794], [5.766, 1.733, 24.576], [0.048, 0.36, 19.901], [2.27, 6.981, 24.565], [2.192, 5.369, 18.675], [5.771, 6.984, 24.567], [4.02, 5.688, 24.195], [7.435, 7.452, 20.327], [4.018, 4.215, 22.807], [9.269, 9.787, 24.628], [9.273, 1.731, 24.576], [3.365, 7.894, 16.145], [9.296, 8.356, 20.907], [7.195, 8.027, 17.044], [2.269, 1.728, 24.578], [9.382, 5.554, 18.281], [5.769, 4.543, 24.621], [5.783, 7.361, 14.1], [5.623, 3.23, 20.898], [4.699, 0.289, 19.664], [2.269, 3.098, 23.102], [0.521, 6.94, 22.612], [4.022, 6.941, 22.612], [2.274, 9.786, 24.622], [4.842, 0.436, 12.589], [9.274, 6.982, 24.569], [2.117, 3.757, 17.187], [3.792, 6.756, 19.489], [0.521, 1.688, 22.62], [4.404, 8.897, 14.452], [7.024, 9.968, 16.917], [9.269, 3.1, 23.101], [3.971, 2.162, 19.875], [4.018, 1.689, 22.62], [5.774, 8.352, 23.093], [8.817, 5.671, 20.47], [4.024, 0.436, 24.203], [4.026, 9.468, 22.809], [9.282, 3.012, 21.013], [0.577, 2.19, 20.246], [0.521, 4.215, 22.81], [8.741, 6.565, 16.282], [2.691, 2.097, 16.657], [6.385, 5.512, 17.622], [5.29, 4.744, 16.451], [9.656, 9.713, 15.308], [6.295, 5.438, 14.406], [0.429, 9.168, 17.642], [7.666, 3.647, 13.907], [6.228, 2.838, 13.04], [1.559, 6.777, 12.365], [1.66, 4.503, 13.793], [3.313, 0.001, 13.732], [6.784, 1.064, 11.943], [2.344, 2.677, 21.053], [6.956, 3.368, 15.727], [5.327, 0.231, 17.593], [3.822, 9.089, 17.719], [2.241, 1.686, 18.765], [0.977, 0.928, 16.22], [6.325, 5.707, 20.474], [0.441, 8.449, 12.131], [0.308, 5.591, 20.99], [4.154, 3.779, 15.439], [6.01, 7.428, 12.19], [9.259, 4.727, 14.446], [2.653, 2.082, 13.911]]}, "structure_after_r2SCAN": {"cell_angstrom": [10.5, 10.5, 30.0], "elements": "O O O Si O Si O Si O O O Si Si O Si O Si O O Si O O O Si Si O O O Si Si O Si O Si O Si O Si O Si O O Si O Si O O O O Si O O O O O O O O O O Si O Si O Si O O O O O Si O O O O O Hf O Hf Hf Hf Hf O O O O Hf O O Hf O O Hf O O Hf O O Hf O O O Hf O O O O Hf O Hf Hf O O O Hf O Hf O Hf O Hf O O Hf O O O O O O O O O O Hf Hf O Hf O Hf O O Hf O O U O U O O O U O O O U In O O In O O O O In In O O O O", "tags": "00010110010111000001011011011100011010101001101101001010110000110101000111112111221121212222221222112111212122122211121211122221211211212212211211111111111111111111111111", "positions_angstrom": [[5.747, 2.725, 7.716], [1.735, 3.892, 5.748], [0.318, 4.396, 7.894], [6.3, 3.0, 9.215], [6.294, 5.914, 7.576], [3.822, 4.58, 10.481], [2.482, 4.49, 9.57], [0.259, 4.372, 6.267], [9.318, 0.576, 5.486], [7.539, 8.586, 14.691], [5.131, 6.697, 5.48], [2.077, 6.282, 13.804], [0.931, 4.912, 9.296], [8.823, 2.945, 12.097], [8.843, 1.992, 6.146], [10.344, 5.91, 5.863], [7.461, 5.685, 8.678], [9.013, 8.357, 6.126], [1.593, 8.544, 7.85], [8.717, 9.646, 14.126], [6.5, 4.325, 5.525], [5.391, 8.607, 9.995], [3.523, 6.759, 14.401], [5.953, 2.95, 6.127], [1.357, 8.071, 9.358], [2.846, 8.389, 9.968], [3.918, 0.04, 8.713], [10.426, 4.215, 10.371], [10.116, 5.963, 15.446], [4.094, 8.922, 9.07], [9.634, 3.344, 5.656], [9.035, 6.769, 6.328], [1.346, 0.962, 8.518], [2.213, 3.39, 12.876], [3.341, 6.372, 17.06], [6.416, 5.857, 5.947], [0.292, 8.912, 10.184], [2.049, 9.017, 6.367], [6.798, 1.719, 10.048], [10.226, 0.905, 8.549], [7.051, 6.49, 10.008], [4.352, 7.884, 7.819], [3.193, 3.701, 6.476], [0.924, 6.514, 9.37], [5.697, 7.135, 10.635], [0.735, 9.336, 5.51], [0.901, 6.957, 19.038], [4.448, 6.084, 10.565], [9.304, 1.963, 7.715], [0.759, 10.043, 16.149], [8.743, 6.346, 7.9], [9.842, 10.011, 7.822], [0.16, 5.036, 16.639], [4.4, 3.028, 5.562], [9.396, 8.826, 12.944], [3.531, 5.275, 6.957], [5.033, 3.665, 9.967], [3.389, 3.937, 11.912], [7.236, 1.981, 5.811], [2.794, 10.474, 6.475], [9.833, 9.723, 6.222], [7.792, 6.409, 5.372], [10.159, 2.792, 11.117], [2.071, 9.383, 15.328], [3.943, 6.858, 6.583], [9.968, 1.491, 10.121], [7.516, 4.09, 8.995], [0.84, 6.806, 14.8], [2.828, 7.73, 5.769], [3.059, 2.506, 7.598], [2.815, 0.906, 7.827], [8.009, 0.515, 13.586], [0.781, 4.38, 19.262], [4.043, 0.885, 15.821], [8.706, 7.581, 18.498], [0.974, 2.67, 12.102], [0.842, 5.971, 24.151], [5.589, 7.42, 16.147], [4.516, 8.991, 19.705], [0.702, 9.19, 19.639], [2.592, 8.635, 23.046], [7.84, 5.972, 24.151], [2.519, 9.054, 20.54], [2.09, 10.125, 12.59], [7.842, 7.224, 22.567], [6.399, 8.418, 18.725], [9.591, 8.635, 23.049], [6.034, 8.637, 21.036], [7.839, 4.5, 22.763], [6.088, 3.384, 23.053], [0.84, 9.75, 22.763], [9.589, 4.824, 24.578], [7.842, 0.719, 24.157], [7.839, 1.973, 22.575], [4.208, 4.478, 19.15], [0.841, 0.718, 24.157], [6.095, 10.072, 24.578], [2.591, 4.821, 24.58], [4.629, 5.684, 20.8], [2.608, 5.592, 20.887], [7.843, 9.752, 22.76], [8.417, 4.223, 18.554], [7.867, 4.255, 20.383], [4.932, 2.536, 17.697], [6.086, 2.016, 24.529], [0.366, 0.627, 19.807], [2.589, 7.264, 24.518], [2.492, 5.594, 18.7], [6.09, 7.266, 24.521], [4.339, 5.971, 24.149], [7.733, 7.697, 20.288], [4.337, 4.498, 22.761], [9.589, 10.07, 24.581], [9.592, 2.014, 24.529], [3.582, 8.091, 16.152], [9.614, 8.607, 20.845], [7.405, 8.203, 17.002], [2.588, 2.011, 24.532], [9.66, 5.759, 18.218], [6.088, 4.826, 24.575], [5.94, 7.531, 14.075], [5.934, 3.46, 20.845], [4.977, 0.577, 19.564], [2.588, 3.381, 23.056], [0.84, 7.223, 22.566], [4.341, 7.224, 22.565], [2.593, 10.069, 24.576], [4.993, 0.585, 12.627], [9.593, 7.264, 24.523], [2.362, 4.051, 17.166], [4.073, 7.04, 19.487], [0.84, 1.971, 22.574], [4.602, 9.084, 14.461], [7.247, 10.15, 16.843], [9.589, 3.383, 23.054], [4.308, 2.46, 19.857], [4.338, 1.972, 22.574], [6.093, 8.635, 23.046], [9.118, 5.916, 20.43], [4.343, 0.718, 24.156], [4.345, 9.751, 22.762], [9.593, 3.272, 20.972], [0.853, 2.446, 20.236], [0.841, 4.498, 22.764], [8.971, 6.791, 16.231], [2.889, 2.364, 16.645], [6.62, 5.708, 17.605], [5.466, 4.926, 16.507], [9.852, 9.918, 15.316], [6.461, 5.579, 14.415], [0.705, 9.352, 17.602], [7.777, 3.888, 13.885], [6.338, 3.005, 13.124], [1.776, 6.913, 12.37], [1.826, 4.656, 13.809], [3.474, 0.183, 13.783], [6.957, 1.218, 11.978], [2.66, 2.917, 20.976], [7.16, 3.573, 15.74], [5.564, 0.477, 17.486], [4.07, 9.314, 17.679], [2.532, 1.962, 18.654], [1.221, 1.128, 16.245], [6.622, 5.961, 20.461], [0.683, 8.598, 12.132], [0.599, 5.891, 20.953], [4.335, 3.988, 15.452], [6.044, 7.438, 12.168], [9.38, 5.009, 14.276], [2.765, 2.227, 13.903]]}, "run_times": ["melt and quench of 2 cells with the learned potential PET-MAD, 64 runs (170 atoms): 2,720 to 5,560 s each on 4 vCPUs (AMD EPYC, Intel Xeon).", "r²SCAN relaxation, 128 runs (170 atoms): 458 to 3,159 s each on 16 vCPUs (AMD EPYC, Intel Xeon).", "HSE06 single point, 4 runs (170 atoms): 828 to 1,350 s each on 16 vCPUs (AMD EPYC, Intel Xeon)."]}